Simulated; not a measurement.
{"formula": "K2AgNbTe4", "space_group": "Fddd", "property": "electric field gradients and quadrupole couplings", "method": {"name": "r²SCAN+rVV10", "program": "dft", "known_error": "In our tests on 74 crystals, 83 quadrupole couplings of various elements lay typically 10% from the measured ones, and within 25% four times in five, though small ones can be far off."}, "notes": ["The gradients are for atoms at rest. Vzz is the tensor's principal value of largest size. A coupling is the size of eQVzz/h, for the isotope's tabulated quadrupole moment Q (Stone, IAEA, INDC(NDS)-0833, 2021).", "Spin–orbit coupling is left out, which can move the gradients at and beside Te. In our tests it moved some heavy elements' by next to nothing, and Bi's in Bi₂Se₃ by over half.", "The remaining notes are on the crystal's structure and ground state.", "r²SCAN+rVV10 puts Cu's and Ag's filled d levels too high, so such a compound's gap is typically 0.6 to 1.1 eV too narrow, and can close."], "values": {"sites": {"K": {"Vzz_1e21_V_per_m2": 0.46, "asymmetry": 0.31, "isotope": "39K", "quadrupole_coupling_size_MHz": 0.677, "highest_NQR_line_MHz": 0.344}, "Ag": {"Vzz_1e21_V_per_m2": -4.12, "asymmetry": 0.2}, "Nb": {"Vzz_1e21_V_per_m2": -1.96, "asymmetry": 0.45, "Vzz_axis": "along b", "isotope": "93Nb", "quadrupole_coupling_size_MHz": 15.1, "highest_NQR_line_MHz": 2.48}, "Te": {"Vzz_1e21_V_per_m2": 13.8, "asymmetry": 0.41}}}, "structure": {"origin_choice": 2, "cell": {"a": 6.331, "b": 14.253, "c": 25.254}, "sites": [["K", "16g", 0.125, 0.125, 0.4421], ["Ag", "8a", 0.125, 0.125, 0.125], ["Nb", "8b", 0.125, 0.125, 0.625], ["Te", "32h", 0.1036, 0.2657, 0.9361]], "relaxed_in": "r²SCAN+rVV10", "starting_structure": "a guess, made by putting other elements into another crystal's structure, and relaxing or resizing it with learned potentials"}, "ground_state": {"method": "r²SCAN+rVV10", "program": "dft", "energy_above_hull_meV_per_atom": 7, "magnetic_order": "none"}, "notes_on_the_results": {"notes": ["By Löwdin's projections, Nb's d orbitals hold 4.21 electrons, and dxy + dx²−y² − (dxz + dyz)/2 − dz² is −0.07, with z along the axis of Vzz. These counts move charge from anions to cations, so they compare only between sites with like neighbours, and to about 0.03 electron. A positive imbalance makes Vzz more positive, but uneven p orbitals, which aren't counted, often outweigh it."]}, "run_times": {"this_property": ["r²SCAN+rVV10 single point with electric field gradients (16 atoms, 80 k-points): 17 s on 16 vCPUs (Intel Xeon).", "r²SCAN+rVV10 single point (16 atoms, 80 k-points): 32 s on 16 vCPUs (Intel Xeon).", "Together these used 13 vCPU-minutes."]}}